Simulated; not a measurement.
{"formula": "VPd2Pt9", "space_group": "P4/mmm", "property": "magnetocrystalline anisotropy and orbital moments", "method": {"name": "r²SCAN with spin–orbit coupling, in the projected form, by second variation, summed by tetrahedra", "program": "dft", "known_error": "On 20 ferromagnetic metals in our tests, given their measured structures and orders, it had the measured easy direction for 16 and the anisotropy constant within a factor of two for 10, but another order can reverse its sign. r²SCAN has no unique form for spins that can tilt. On 60 random magnets with small cells, in the DFT code but with smearing, older PAW data and coarser k-meshes, the spin–orbit part in its multicollinear form, which we trust less, differed from the projected form's by a median of 21%, and had the other sign for 6. In the projected form, second variation came within 10% of self-consistent runs for 56 of the 58 of those that had both."}, "notes": ["With so heavy an element, second variation can be a third off a self-consistent result.", "The anisotropy is for 0 K, and includes the dipolar energy. We haven't tested the orbital moments against measurements.", "An element's sites are numbered as they come in the structure.", "The remaining notes are on the crystal's structure and ground state.", "r²SCAN can give a metal moments that are too large, or that the real one lacks, and can choose the wrong order."], "structure": {"cell": {"a": 3.906, "c": 11.807}, "sites": [["V", "1a", 0, 0, 0], ["Pd", "2g", 0, 0, 0.3322], ["Pt", "1c", 0.5, 0.5, 0], ["Pt", "2e", 0, 0.5, 0.5], ["Pt", "2h", 0.5, 0.5, 0.3296], ["Pt", "4i", 0, 0.5, 0.16]], "relaxed_in": "r²SCAN", "starting_structure": "a calculated one from the Alexandria database"}, "values": {"anisotropy_constant_MJ_per_m3": 1.52, "anisotropy_energy_meV_per_magnetic_atom": 1.7, "easy_axis": "c", "direction_is_clear_of_the_k_point_error": true, "orbital_moments_μB": {"spins along c": {"V": 0.079, "Pd": -0.012, "Pt1": 0.054, "Pt2": 0.025, "Pt3": 0.033, "Pt4": 0.036}, "spins along a": {"V": 0.079, "Pd": -0.015, "Pt1": 0.041, "Pt2": 0.033, "Pt3": 0.031, "Pt4": 0.033}}}, "ground_state": {"method": "r²SCAN", "program": "dft", "energy_above_hull_meV_per_atom": 9, "magnetic_order": "ferromagnetic"}, "notes_on_the_results": {"notes": ["Spin–orbit coupling is added to the collinear state by second variation. In r²SCAN the spin moments within atomic spheres are V 1.36, Pd −0.07, Pt1 −0.09, Pt2 −0.10, Pt3 −0.10, Pt4 −0.08 μB.", "The easy axis is c. Spins at right angles to it, along a, cost 1.71 meV per magnetic atom more, so K = 1.52 MJ/m³, to within about 0.11 from the k-points and how they are summed.", "In meV per magnetic atom, the energy along a less that along c is made of +1.79 from spin–orbit coupling in second variation with smearing, −0.07 from removing the smearing and −0.01 from the dipolar fields between the atoms (without a sample's shape). Half the change in each element's spin–orbit energy is V −0.20, Pd +0.01, Pt +2.81. That splits what two elements cause together equally between them, and would add up to the first part if second order were exact. Here the shares add up to +2.62, which is far from it, so they are at best a rough guide to which element causes the anisotropy.", "Orbital moments are means over a site's atoms, projected on orthogonalised (Löwdin) atomic orbitals, in second variation, and positive where parallel to the atom's spin.", "The dipolar part is summed over the spin density of the run without spin–orbit coupling. It leaves out each atom's field on itself, taking an atom to be all the points that lie nearest to it.", "In its projected form, r²SCAN sees the spin density only along the direction that is being tested, so a tilt of the spins away from that direction has no exchange field.", "The finest k-mesh has 5,400 points. The directions' energies are summed on it by tetrahedra, which have no smearing but converge more slowly with the k-mesh. The density, the spin and orbital moments and the elements' shares have a Gaussian smearing of 0.1 eV. The PAW data and the cutoff, of 627 eV, are the defaults of the DFT code."]}, "run_times": {"this_property": ["r²SCAN single point (12 atoms, 200 k-points, spin-polarised): 35 s on 4 vCPUs (Intel Xeon).", "NumPy and SciPy, dipolar sum over the spin density: 7 s on 4 vCPUs (Intel Xeon).", "r²SCAN single point with force-theorem magnetic anisotropy, continued from the converged state, 2 runs (12 atoms, 200 k-points, spin-polarised): 4.2 min (1,600-point k-mesh for the non-self-consistent bands) and 11 min (5,400-point k-mesh for the non-self-consistent bands) on 4 vCPUs (Intel Xeon).", "Together these used 64 vCPU-minutes."]}}